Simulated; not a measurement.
{"material": "amorphous Ge₇Se₉₃", "family": "selector and phase-change alloys", "design": {"base": "Se", "second": "Ge", "second_percent": 7, "third": null, "third_percent": 0, "fourth": null, "fourth_percent": 0}, "nominal_atomic_percent": {"Ge": 7.0, "Se": 93.0}, "method": "One cell of this glass, which learned potentials quenched from the melt and DFT then relaxed. One cell's values scatter about the glass's. The melts were cooled under a load, which was chosen to bring six trial glasses near their measured densities. So fast a quench leaves more disorder than a real glass has, and the composition may really crystallise or unmix. VASP then calculated the cells in r²SCAN+rVV10 at one k-point, without spin. A cell counts as relaxed if no force is over 0.15 eV/Å. A learned potential proposes how the ions follow a strain or a field, and directions in which it slides are pinned. That can leave one cell's modulus a fifth too high. The moduli are Voigt's averages, an upper bound. Neighbours are counted within 0.4 Å of the sum of their covalent radii but not across four-membered rings, and their means are over the atoms. The mean bond length averages each kind of bond's median. The formation energy is from the elements' crystals and molecules, whose runs had their own cutoff and k-meshes, with no correction. The electrons' responses are plain r²SCAN's. The spectrum is of independent electrons on a finer mesh, with the empty bands raised by HSE06's shift. Tauc's line is fitted where α is 100,000 to 400,000 per cm. The index is at 1550 nm, from that spectrum alone. The index leaves out the defects' absorption, below the Tauc gap or under 0.25 eV in r²SCAN. A nearly gapless cell's index can be a fifth from the others'.", "check_against_measurements": {"summary": "Against measurements on chalcogenide films and glasses, this method's mean error, and its root-mean-square error in a change, were: density 3% low and 4% (32 cases, and 1 with no value); Young's modulus 14% low and 20% (32 cases); index 7% high and 11% (18 cases); dielectric constant κ 4% high and 24% (8 cases, and 2 with no value); Tauc gap 22% low and 29% (27 cases). Over amorphous materials of all sorts, they were 1% high and 2% for 50 bond lengths, and 1% high and 13% for 53 coordination numbers. Between like materials the Tauc gap did no better than predicting no change. There were too few cases to judge dielectric constant κ. No formation energy or thermal conductivity was compared.", "properties": {"density": {"bar": "met", "least_change_taken_as_resolved": "10%"}, "Young's modulus": {"bar": "missed, with an error in a change of 20%, against a bar of 13% and 44% for predicting no change", "least_change_taken_as_resolved": "22%"}, "refractive index": {"bar": "missed, with an error in a change of 11%, against a bar of 3.5% and 22% for predicting no change", "least_change_taken_as_resolved": "13%"}, "mean bond length": {"bar": "missed, with an error in a change of 2.7% among films, against a bar of 2% and 22% for predicting no change", "least_change_taken_as_resolved": "4%"}, "mean coordination number": {"bar": "missed, with an error in a change of 13% (15% among films), against a bar of 10% and 69% for predicting no change", "least_change_taken_as_resolved": "17%"}}, "failed": {"Tauc gap, between like materials": "an error in a change of 29%, against a bar of 9% and 24% for predicting no change"}}, "atoms_in_the_cell": {"Ge": 7, "Se": 93}, "density_g_per_cm3": 4.262, "youngs_modulus_gpa": 12.536, "mean_coordination": 2.14, "mean_bond_length_angstrom": 2.364, "formation_energy_ev_per_atom": 0.031, "bulk_modulus_gpa": 10.966, "shear_modulus_gpa": 4.786, "failures": [], "structure_from_the_learned_potential": {"cubic_cell_side_angstrom": 14.546, "positions_angstrom": {"Ge": [[7.734, 9.578, 2.17], [13.136, 3.134, 2.106], [5.192, 0.759, 1.689], [2.019, 6.821, 12.228], [13.062, 8.231, 2.383], [13.813, 4.616, 11.523], [10.814, 6.158, 2.36]], "Se": [[1.249, 3.322, 11.528], [10.737, 11.031, 2.763], [5.035, 7.267, 11.1], [4.907, 3.147, 1.575], [3.043, 4.913, 11.256], [13.644, 14.203, 8.027], [9.265, 11.721, 6.032], [2.812, 6.615, 14.451], [10.66, 10.84, 11.339], [11.346, 0.193, 3.18], [6.908, 11.255, 12.856], [0.593, 4.794, 7.472], [12.447, 3.854, 13.31], [12.009, 11.634, 13.129], [9.323, 6.076, 13.468], [3.099, 14.195, 1.646], [0.816, 9.728, 6.192], [9.124, 5.391, 9.963], [11.8, 11.075, 8.175], [2.248, 10.51, 4.415], [5.224, 6.626, 8.784], [10.479, 13.179, 13.986], [10.863, 2.957, 5.684], [5.158, 14.123, 12.767], [13.92, 1.798, 5.357], [2.075, 3.1, 8.131], [1.798, 8.527, 0.816], [1.557, 11.861, 13.617], [11.151, 0.546, 12.739], [3.257, 2.624, 6.137], [0.764, 7.596, 2.714], [1.954, 1.534, 2.528], [8.704, 0.685, 7.432], [0.562, 14.324, 4.944], [7.806, 1.89, 11.563], [7.26, 12.137, 9.462], [13.199, 9.314, 8.749], [7.134, 5.064, 13.388], [0.645, 10.58, 11.863], [2.433, 13.751, 10.952], [14.23, 6.939, 11.904], [10.082, 5.154, 6.299], [8.354, 4.728, 7.823], [2.641, 3.101, 0.918], [9.123, 13.971, 5.496], [0.983, 13.97, 12.794], [8.378, 8.742, 8.841], [10.844, 14.379, 10.547], [8.655, 8.246, 12.914], [5.574, 5.508, 6.01], [10.854, 3.79, 2.276], [7.72, 2.903, 13.766], [3.097, 8.694, 11.27], [12.995, 0.801, 1.651], [7.105, 10.996, 5.337], [14.248, 4.176, 0.319], [8.029, 1.897, 3.092], [9.384, 0.4, 1.862], [11.969, 7.179, 0.558], [11.791, 7.381, 7.949], [5.289, 10.479, 14.315], [4.31, 1.677, 12.365], [8.094, 8.106, 4.001], [13.107, 13.555, 10.11], [12.985, 10.606, 2.333], [1.118, 6.877, 8.515], [3.554, 5.634, 4.752], [10.579, 8.546, 11.493], [4.02, 12.876, 6.021], [6.167, 8.499, 0.687], [8.422, 6.311, 2.513], [7.045, 11.661, 3.089], [11.944, 7.169, 4.191], [1.939, 13.589, 6.806], [5.669, 13.894, 9.327], [9.949, 8.351, 7.025], [10.801, 1.743, 7.646], [0.007, 3.605, 3.983], [6.196, 10.483, 10.677], [4.244, 9.339, 4.489], [4.217, 7.27, 3.28], [5.829, 2.706, 10.753], [12.552, 4.102, 9.581], [5.457, 3.167, 6.555], [9.646, 10.046, 0.856], [6.647, 14.271, 0.113], [10.489, 3.617, 10.646], [1.437, 11.849, 9.917], [2.426, 8.312, 7.284], [6.29, 0.461, 3.767], [12.785, 12.308, 6.534], [5.575, 14.35, 7.047], [6.278, 8.518, 7.825]]}}, "structure_relaxed_by_dft": {"cubic_cell_side_angstrom": 14.518, "positions_angstrom": {"Ge": [[7.75, 9.571, 2.169], [13.054, 3.125, 2.071], [5.146, 0.721, 1.661], [2.096, 6.779, 12.17], [13.157, 8.105, 2.462], [13.767, 4.666, 11.509], [10.78, 6.159, 2.482]], "Se": [[1.232, 3.354, 11.624], [10.882, 10.885, 2.874], [5.163, 7.243, 10.917], [4.836, 3.079, 1.336], [2.985, 4.863, 11.068], [13.643, 14.227, 8.1], [9.136, 11.733, 5.875], [2.884, 6.533, 14.399], [10.498, 10.872, 11.287], [11.248, 0.239, 3.225], [6.616, 11.255, 12.846], [0.522, 4.924, 7.177], [12.328, 3.937, 13.26], [11.916, 11.607, 13.073], [9.261, 6.152, 13.576], [3.108, 14.034, 1.678], [0.736, 9.734, 6.069], [9.128, 5.447, 9.935], [11.629, 11.185, 8.103], [2.166, 10.378, 4.177], [5.27, 6.631, 8.608], [10.426, 13.13, 13.997], [10.819, 2.865, 5.727], [5.15, 14.231, 12.728], [13.901, 1.697, 5.262], [1.878, 3.161, 7.931], [1.853, 8.381, 0.904], [1.712, 11.947, 13.69], [11.131, 0.562, 12.777], [3.237, 2.62, 6.082], [0.84, 7.288, 2.731], [1.888, 1.422, 2.439], [8.667, 0.645, 7.542], [0.586, 14.198, 4.864], [7.914, 1.814, 11.442], [7.255, 12.278, 9.654], [13.182, 9.548, 8.752], [7.249, 4.809, 13.665], [0.718, 10.587, 12.077], [2.341, 13.69, 10.922], [14.269, 6.98, 11.88], [10.29, 5.097, 6.442], [8.412, 4.735, 7.804], [2.547, 2.91, 0.758], [8.962, 14.021, 5.511], [0.98, 14.003, 12.811], [8.389, 8.764, 8.74], [10.811, 14.375, 10.584], [8.586, 8.278, 12.889], [5.704, 5.364, 5.864], [10.783, 3.782, 2.389], [8.29, 2.809, 13.721], [3.246, 8.618, 11.204], [12.854, 0.8, 1.621], [6.942, 11.073, 5.235], [14.17, 4.168, 0.283], [7.9, 1.996, 3.064], [9.25, 0.407, 1.941], [11.926, 7.157, 0.662], [11.933, 7.514, 8.03], [5.146, 10.273, 14.321], [4.359, 1.818, 12.289], [8.078, 8.183, 4.089], [13.043, 13.434, 10.117], [13.118, 10.494, 2.353], [1.008, 6.897, 8.391], [3.618, 5.528, 4.723], [10.456, 8.583, 11.362], [4.047, 12.841, 5.973], [6.262, 8.378, 0.692], [8.397, 6.295, 2.723], [6.876, 11.651, 2.962], [11.985, 7.127, 4.29], [1.926, 13.512, 6.722], [5.516, 13.864, 9.359], [10.064, 8.296, 6.982], [10.83, 1.599, 7.674], [0.023, 3.552, 3.918], [6.241, 10.41, 10.583], [4.175, 9.293, 4.438], [4.267, 7.196, 3.266], [6.057, 2.904, 10.819], [12.548, 4.139, 9.544], [5.414, 3.109, 6.692], [9.701, 10.084, 0.909], [6.641, 14.218, 0.118], [10.496, 3.674, 10.631], [1.317, 11.773, 10.026], [2.314, 8.463, 7.272], [6.15, 0.606, 3.791], [12.599, 12.477, 6.514], [5.529, 14.324, 7.088], [6.337, 8.552, 7.657]]}}, "run_times": ["melt and quench on a learned NEP in LAMMPS, and an anneal on PET-MAD-S 1.6, 6 runs (100 atoms): 936 to 1,429 s each on 4 vCPUs (AMD EPYC).", "r²SCAN+rVV10 relaxation in VASP, 6 runs (100 atoms): 506 to 984 s each on 16 vCPUs (AMD EPYC, Intel Xeon).", "r²SCAN response to a field in VASP, 4 runs (100 atoms): 1,114 to 1,847 s each on 16 vCPUs (AMD EPYC, Intel Xeon).", "r²SCAN+rVV10 force constants in VASP, 4 runs (100 atoms): 603 to 764 s each on 16 vCPUs (AMD EPYC).", "r²SCAN+rVV10 elastic constants in VASP, 6 runs (100 atoms): 727 to 1,320 s each on 16 vCPUs (AMD EPYC, Intel Xeon).", "HSE06 levels in VASP, 4 runs (100 atoms): 178 to 355 s each on 16 vCPUs (AMD EPYC).", "r²SCAN optical spectrum in VASP, 4 runs (100 atoms): 421 to 808 s each on 16 vCPUs (AMD EPYC)."]}